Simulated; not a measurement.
{"formula": "Sr2CuZn2P3", "space_group": "P6_3/mmc", "property": "lattice thermal conductivity", "of": {"temperature_K": 600}, "method": {"name": "the phonons' Boltzmann equation with three-phonon, four-phonon and isotope scattering, and wave-like tunnelling between branches, on forces from r²SCAN", "program": "The DFT code, phono3py 4.13 and FourPhonon 1.3, with our own scripts for the force constants", "known_error": "In our tests near 300 K, some in PBEsol, crystals that were too anharmonic for this method or had imaginary modes came out at 0.3 to 4 times the measured value."}, "notes": ["The crystal is taken as perfectly ordered, and any mixing of its elements on one kind of site, as in a solid solution, would usually lower the conductivity, and greatly if their masses differ widely.", "An element's sites are numbered in the order in which the structure lists them.", "Wavevectors q are in the reciprocal axes of the conventional cell."], "caution": "Some of these results are doubtful; see the notes after them.", "values": {"conductivity_W_per_m_K": null}, "structure": {"cell": {"a": 4.092, "c": 22.682}, "sites": [["Sr", "4e", 0, 0, 0.1564], ["Cu", "2c", "1/3", "2/3", 0.25], ["Zn", "4f", "1/3", "2/3", 0.5405], ["P", "2d", "1/3", "2/3", 0.75], ["P", "4f", "1/3", "2/3", 0.0701]], "relaxed_in": "r²SCAN", "starting_structure": "a calculated one, made by putting other elements into a structure from the Materials Project or the Crystallography Open Database and relaxing it with the learned potential PET-OMat"}, "ground_state": {"method": "r²SCAN", "program": "dft", "energy_above_hull_meV_per_atom": 0, "magnetic_order": "none"}, "notes_on_the_results": {"notes": ["The conductivity isn't settled, since in displacements as large as thermal motion's at 600 K the cubic forces are 31.9% of the harmonic ones, and we trust force constants of the lattice at rest only up to 30%. Its phonons' widths are on average 4.4% of their frequencies. The fitted force constants give no imaginary phonon.", "The solution itself came to 2.79 W/(m K), as a mean over directions. That and the figures below may be far off, and count as no values. In our tests, crystals that were too anharmonic mostly came out at 0.4 to 0.9 times their measured conductivities, but CuI at 4 times. The force constants were fitted to the forces in 54 randomly displaced supercells, with Born charges found by perturbation theory with r²SCAN.", "By direction, the solution came to 3.27 W/(m K) in the plane of a and b, and 1.83 along c.", "The heat capacity is 1.98 MJ/(m³ K). In displacements as large as classical thermal motion's, the cubic forces are 32% of the harmonic ones. The strongest bonds set that figure, which says little of a loosely held atom. Over all the modes, most of which carry little heat, the phonons' widths are on average 4.4% of their frequencies. Four-phonon collisions make 14% of the scattering of those that carry the heat.", "Half of the heat is carried by phonons below 68 cm⁻¹, and nine tenths below 114, in a spectrum that reaches 323. Half is carried by free paths of over 19 nm, in modes that hold 1.2% of the heat capacity. Half is carried by phonons that are faster than 2.7 km/s, and half by those that live longer than 6.2 ps. These medians follow whichever modes still carry the heat, so more scattering can raise them.", "By frequency, 19% of the heat is carried below 40 cm⁻¹, and from there, in steps of 20 cm⁻¹, the shares are 25, 18, 22, 8, 3 and 3%, with 3% above 160. By branch, counted from the lowest at each wavevector, the first 6 carry 14, 13, 16, 7, 11 and 5%, and the other 42 together 36%.", "These are the 8 modes with the largest shares of the heat on this mesh of 507 wavevectors, each with its number of equivalent wavevectors, its frequency, speed and lifetime, and their joint share: branch 5 at q = (1/13, 0, 1/3), ×12, 46 cm⁻¹, 5.2 km/s, 12 ps, 6.2%; branch 3 at q = (1/13, 0, 0), ×6, 40 cm⁻¹, 5.4 km/s, 17 ps, 6.0%; branch 1 at q = (1/13, 0, 1/3), ×12, 27 cm⁻¹, 3.0 km/s, 19 ps, 3.2%; branch 3 at q = (0, 0, 1/3), ×2, 25 cm⁻¹, 5.1 km/s, 44 ps, 3.2%; branch 9 at q = (2/13, 0, 1/3), ×12, 82 cm⁻¹, 4.7 km/s, 8.2 ps, 2.5%; branch 2 at q = (1/13, 0, 1/3), ×12, 28 cm⁻¹, 3.1 km/s, 11 ps, 2.0%; branch 2 at q = (1/13, 0, 0), ×6, 24 cm⁻¹, 3.2 km/s, 15 ps, 1.9%; branch 7 at q = (1/13, 1/13, 1/3), ×12, 72 cm⁻¹, 4.6 km/s, 5.9 ps, 1.9%. The modes nearest Γ also stand for the longer waves that the mesh misses, so their shares, and those of the lowest frequencies, depend on the mesh.", "It would be 17% higher without four-phonon scattering, 1% higher with one isotope of each element, and 1% lower by relaxation times, which treat every collision as resisting the flow. Tunnelling between modes gives 8% of it, or 0.22 W/(m K), which is left out of the shares of the heat above. Our own correction for the longest sound waves, which phono3py's mesh samples poorly, gives 10% of the conductivity. In grains of 100 nm, whose walls scatter every phonon, it is 2.21 W/(m K), or 79% as much. That includes 0.22 W/(m K) of tunnelling, which was calculated again with the walls' scattering added to the modes' widths. Of the heat in those grains, tunnelling aside, half is carried below 76 cm⁻¹ and nine tenths below 125, and the lowest three branches carry 37%. With tunnelling, the conductivity within such a grain is 2.65 W/(m K) along a, 2.65 along b and 1.34 along c. Tunnelling isn't calculated again for the mean values without four-phonon scattering and with one isotope of each element, but is held at 0.22 W/(m K).", "By the fitted force constants, the lowest optical mode at Γ is 37 cm⁻¹, moving the atoms mostly perpendicular to c, with 45% of its kinetic energy on Sr, 21% on Cu, 19% on P and 15% on Zn; and the lowest mode of the waves that double the cell, at A, is 21 cm⁻¹, moving the atoms mostly perpendicular to c, with 38% of its kinetic energy on Sr, 28% on Zn, 20% on P (13% on P2) and 14% on Cu. Under 40 cm⁻¹ the fit can be off by tens of cm⁻¹, and can hide a weak instability. A mode can be low because its atoms are heavy, so these shares needn't show which atom is held most loosely.", "At 600 K its phonons are strongly damped. Heat then also shifts their frequencies, which is left out, and can change the value by a third or more.", "A separate calculation of its harmonic spectrum, by frozen waves, found no imaginary mode at its own wavevectors.", "The remaining notes are on the crystal's structure and ground state.", "In r²SCAN, a gap as narrow as this crystal's is often half the real one, or less."]}, "run_times": {"this_property": ["Drawing of randomly displaced supercells: 1 s on 4 vCPUs (AMD EPYC).", "r²SCAN single point, 58 runs: from 22 s (64 atoms, 12 k-points) to 91 s (80 atoms, 36 k-points) on 16 vCPUs (AMD EPYC), summing to 48 min.", "r²SCAN DFPT permittivity and Born charges with their ground state (16 atoms, 162 k-points, 392-point k-mesh for the density and further k-points of its own for the field's response): 92 s on 16 vCPUs (AMD EPYC).", "phono3py and FourPhonon, phonon Boltzmann transport with three-phonon scattering and randomly sampled four-phonon processes, after a fit of force constants to given forces (16 atoms, 507 three-phonon q-points): 3.1 min on 16 vCPUs (Intel Xeon).", "Together these used 14 vCPU-hours."]}}